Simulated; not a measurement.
{"formula": "Ta2FePtSn2", "space_group": "I-42d", "property": "point defect", "of": {"defect": "As on Sn's site"}, "method": {"name": "HSE06 supercell at one k-point, with the atoms held where r²SCAN left them after a search in PBEsol, and corrected for its size", "program": "VASP 6.6.1, with our DFT code for the band gap and the permittivities, and pydefect 0.10.1 for the correction"}, "notes": ["Charges from +1 to −1 were calculated, in a supercell of 60 atoms whose images lie 11.4 Å apart. There, at one mean-value k-point, away from Γ, VASP relaxed ten defect structures with PBEsol, and then, with r²SCAN, the best at each charge that the defect held. A relaxation stops, often at its first step in the second functional, once it is predicted to gain under 4 meV more in the first or 8 meV in the second, and that gain is counted. One that runs out of steps may have up to 50 meV left. The size correction (after Kumagai and Oba) uses a static permittivity of 31 to 32 by axis.", "The remaining notes are on the crystal's structure and ground state.", "r²SCAN puts the magnetic metals Cr, Fe and Co too low in energy beside many of their compounds, so one that has been made can seem unstable, most of all where that element is among its competing phases.", "In an intermetallic compound, boride, carbide or silicide of a transition metal, the gap in r²SCAN can be too wide as well as too narrow."], "caution": "Some of these results are doubtful; see the notes after them.", "values": {"stable_charges": null, "transition_levels": null}, "structure": {"cell": {"a": 6.107, "c": 12.094}, "sites": [["Ta", "8d", 0.2348, 0.25, 0.125], ["Fe", "4a", 0, 0, 0], ["Pt", "4b", 0, 0, 0.5], ["Sn", "8d", 0.7638, 0.25, 0.125]], "relaxed_in": "r²SCAN", "starting_structure": "a calculated one from the Open Quantum Materials Database"}, "ground_state": {"method": "r²SCAN", "program": "our DFT code", "energy_above_hull_meV_per_atom": 9, "magnetic_order": "none"}, "notes_on_the_results": {"notes": ["VASP then ran HSE06 on two of the defect's structures and on the perfect cell, with the atoms held. Those are the states that were stable in r²SCAN or might become so, and the hybrid hasn't tested any other charge. The valence-band top is the perfect cell's highest level, moved by r²SCAN's step from its k-point to the true top, and the gap of 1.4 eV is HSE06's by our DFT code. These values leave out spin–orbit coupling, which narrows the ground state's gap by 0.05 eV.", "Its levels in HSE06 aren't settled, since not every run finished soundly.", "Counting from the valence-band top, the study from r²SCAN's energies, in the same gap, has (+1/0) shallow, under 0.01 eV from the conduction-band bottom by a hydrogen-like model.", "These further numbers aren't settled. HSE06 has only a state at a charge of +1, and so no level.", "The remaining notes are on the crystal's structure and ground state.", "The crystal lies 9 meV per atom above another structure of this formula, one from our own calculations in space group R3m."], "on_the_method": {"known_error": "Twenty donors' levels were 0.13 eV from measured ones on average, but the eight deeper than 0.1 eV were 0.3 off and the worst 1.2."}}, "run_times": {"this_property": ["Our DFT code, r²SCAN single point (12 atoms, 75 k-points): 12 s on 4 vCPUs (AMD EPYC).", "Our DFT code, HSE06 single point with band energies (12 atoms, 75 k-points, bands at 3 k-points): 88 s on 16 vCPUs (AMD EPYC).", "Our DFT code, r²SCAN single point with band energies (12 atoms, 75 k-points, bands at 4 k-points): 9 s on 4 vCPUs (AMD EPYC).", "Our DFT code, r²SCAN DFPT Γ-point phonons, permittivity and Born charges with their ground state (12 atoms, 5×5×5 k-mesh, further k-points of its own for the field's response): 99 s on 16 vCPUs (AMD EPYC).", "pydefect, finite-size charge corrections, 10 runs: 2 to 3 s each on 4 vCPUs, summing to 21 s.", "Its runs, timed or not, include those on the perfect crystal, and the semilocal search for the defect's structures."]}}